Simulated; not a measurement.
{"material": "amorphous Si₀.₆La₀.₄O₁.₈ on monolayer MoS₂", "family": "amorphous insulators on monolayer channels", "design": {"channel": "MoS2", "host": "Si", "guest": "La", "share": 0.4, "nitrogen": 0}, "what": "one periodic stack of amorphous Si₀.₆La₀.₄O₁.₈ and monolayer MoS₂, with two interfaces", "formula": "La16Mo12H8O76S24Si24", "method": "A stack is periodic, with one perfect trigonal prismatic sheet of 12 formula units between the two faces of a film of the insulator. The film was melted and quenched alone by the learned potential PET-MAD, with every mass set to 25 u, and four hydrogens on each face, which extra anions balance (two H₂O in an oxide). Restraints kept it within 21 Å, the anions apart, and each hydrogen on an anion near its face. That potential, with D3's dispersion, laid the sheet on the film and set the stack's height. Then r²SCAN+rVV10 relaxed its atoms for up to about eight steps at Γ, and r²SCAN at one other k-point lined up the sheet and the film's middle by the potentials at their atoms. The insulator's edges are medians over 6 cells of the glass alone, which PET-MAD quenched and r²SCAN relaxed. They are from PBE0 with 1/ε∞ of exact exchange, in one snapshot of PET-MAD's zero-point and 300 K vibrations. The sheet is cut from the 2H crystal, as r²SCAN+rVV10 relaxes that. Its edges are the free sheet's in HSE06, each moved as spin–orbit coupling moves r²SCAN's. The code is our DFT code, but for the crystal, the spin–orbit shifts and the glass's ε∞, which are VASP's.", "check_against_measurements": {"summary": "This method failed its check, against 20 barriers for holes by photoemission on MoS₂ and WS₂ of one or more layers. A change of insulator was 1.31 eV off (root mean square), where 0.5 was allowed and predicting no change gives 1.28. The values were 1.0 eV off, and the worst, one each of TiO₂ and ZnO, 2.5 eV. Three changes of channel on silica were 0.95 eV off, against 0.57. Six conduction edges by internal photoemission were from 0.4 eV too low to 1.4 eV too high. These figures are from before hydrogen was tethered to the anions in the melt. The channel's gap, which the barrier for electrons subtracts, is unchecked, as are the density, the permittivity and the bonds.", "properties": {}}, "caveats": ["The barriers rest on the dipoles of the film's faces, which the potential and the assumed amount of hydrogen set, and the standard errors leave that out. The potential feels no long-range field, and nothing keeps a film unpolarised. So a stack's barriers are for the film's middle, between faces whose own can differ by 2 eV. An insulator that is grown on a sheet may meet it quite differently, and its screening of the sheet's gap isn't included.", "A stack has a gap if r²SCAN gives it over 0.3 eV at its one k-point. The others are averaged in, and the mean is unsound if they are the majority.", "By our own rule, a cell is partly crystallised if its cations' strongest Bragg peak is over half a perfect crystal's. Glassy ones have 0.15 to 0.4 of it, and some lie between.", "The hybrid's gaps of these glasses can miss those of real films by about 2 eV either way. Silica's is 9.9 eV against a measured 8.9 (Afanas'ev and Stesmans, 2000).", "The quick quench leaves defects in some films, such as molecules of water, or silicon with under four anions."], "against_photoemission": "This very pair wasn't compared. In the check's SiO₂ on monolayer MoS₂, the insulator's conduction edge over the channel's valence edge is 1.41 eV above one group's measured value. In the check's SiO₂ on multilayer MoS₂, the insulator's conduction edge over the channel's valence edge is 0.97 eV above one group's measured value. This design may miss by another amount.", "this_stack": {"electron_barrier_ev": 3.522, "hole_barrier_ev": 1.743, "r2scan_gap_at_one_k_point_ev": 2.07}, "mean_of_all_stacks": {"electron_barrier_ev": 3.335, "hole_barrier_ev": 1.93, "percent_with_a_gap": 100.0}, "partly_crystallised": false, "strongest_bragg_peak_of_the_cations": 0.228, "closest_pair_across_without_hydrogen": {"atoms": "S–O", "angstrom": 2.98}, "hydrogens_on_no_anion": 0, "oxygens_with_two_or_more_hydrogens": 1, "silicons_with_under_four_anions": 0, "quench_ps": 14.1, "structure_from_learned_potential": {"lattice_angstrom": [[11.0, 0.0, 0.0], [-5.5, 9.526, 0.0], [0.0, 0.0, 26.99]], "sites_fractional": [["Mo", 0.1679, 0.6571, 0.0556], ["S", 0.8349, 0.323, 0.9977], ["S", 0.8335, 0.3232, 0.113], ["Mo", 0.3349, 0.9901, 0.0549], ["S", 0.0016, 0.6561, 0.9976], ["S", 0.0008, 0.6567, 0.1128], ["Mo", 0.169, 0.1566, 0.0551], ["S", 0.8354, 0.8233, 0.9976], ["S", 0.8352, 0.823, 0.1126], ["Mo", 0.3358, 0.4878, 0.0555], ["S", 0.002, 0.157, 0.9978], ["S", 0.002, 0.156, 0.113], ["Mo", 0.5011, 0.8225, 0.0551], ["S", 0.1691, 0.4888, 0.9998], ["S", 0.1684, 0.4898, 0.1131], ["Mo", 0.5013, 0.3227, 0.055], ["S", 0.1688, 0.9906, 0.9971], ["S", 0.1687, 0.9901, 0.1124], ["Mo", 0.6682, 0.6553, 0.055], ["S", 0.335, 0.3227, 0.9976], ["S", 0.3353, 0.3223, 0.1131], ["Mo", 0.8353, 0.9898, 0.0552], ["S", 0.5008, 0.6556, 0.9979], ["S", 0.5009, 0.6548, 0.1122], ["Mo", 0.6676, 0.1566, 0.0552], ["S", 0.3343, 0.8227, 0.9975], ["S", 0.3352, 0.8241, 0.1128], ["Mo", 0.8346, 0.4895, 0.0551], ["S", 0.5017, 0.1565, 0.9974], ["S", 0.501, 0.1564, 0.1125], ["Mo", 0.0022, 0.8233, 0.0549], ["S", 0.6685, 0.4888, 0.9974], ["S", 0.668, 0.4893, 0.1127], ["Mo", 0.0001, 0.3217, 0.0559], ["S", 0.6683, 0.9899, 0.9977], ["S", 0.6681, 0.9901, 0.1125], ["O", 0.029, 0.0403, 0.3098], ["O", 0.1504, 0.8968, 0.8461], ["O", 0.8929, 0.4619, 0.7755], ["La", 0.7854, 0.1568, 0.664], ["Si", 0.0099, 0.2443, 0.8127], ["La", 0.9691, 0.8474, 0.4493], ["Si", 0.6209, 0.1948, 0.4238], ["O", 0.5596, 0.7166, 0.5719], ["O", 0.2756, 0.8269, 0.377], ["La", 0.4068, 0.7373, 0.6284], ["O", 0.3759, 0.9863, 0.6278], ["O", 0.7619, 0.2793, 0.3879], ["O", 0.4597, 0.2249, 0.5714], ["Si", 0.6949, 0.7885, 0.2566], ["O", 0.0611, 0.1532, 0.841], ["Si", 0.9556, 0.9559, 0.6377], ["O", 0.7861, 0.9224, 0.4553], ["O", 0.6501, 0.206, 0.7114], ["O", 0.9399, 0.6225, 0.2969], ["O", 0.2418, 0.2679, 0.3472], ["La", 0.1325, 0.5577, 0.7323], ["O", 0.3903, 0.5067, 0.3896], ["Si", 0.806, 0.3479, 0.8179], ["Si", 0.562, 0.1396, 0.7614], ["O", 0.0321, 0.7201, 0.7305], ["O", 0.9273, 0.0239, 0.5875], ["O", 0.0486, 0.6224, 0.4155], ["La", 0.7353, 0.3835, 0.5421], ["O", 0.5278, 0.5181, 0.7103], ["O", 0.9719, 0.398, 0.6749], ["Si", 0.7217, 0.8571, 0.3997], ["O", 0.3914, 0.4341, 0.5532], ["O", 0.393, 0.3406, 0.6428], ["La", 0.5897, 0.5075, 0.4197], ["O", 0.1397, 0.6505, 0.6386], ["O", 0.201, 0.1821, 0.5784], ["Si", 0.3704, 0.9868, 0.3505], ["O", 0.3407, 0.5731, 0.8689], ["O", 0.5934, 0.6055, 0.8875], ["Si", 0.189, 0.5434, 0.8494], ["La", 0.9623, 0.4158, 0.3404], ["Si", 0.9478, 0.5478, 0.465], ["O", 0.3656, 0.3393, 0.8749], ["O", 0.1952, 0.8622, 0.4648], ["La", 0.2323, 0.9324, 0.702], ["Si", 0.2119, 0.7541, 0.4301], ["Si", 0.4415, 0.5016, 0.8617], ["O", 0.1178, 0.038, 0.7505], ["O", 0.9875, 0.199, 0.7532], ["O", 0.8232, 0.4502, 0.8661], ["O", 0.5653, 0.9929, 0.7725], ["O", 0.0311, 0.625, 0.5154], ["La", 0.1698, 0.4803, 0.5142], ["O", 0.5588, 0.8108, 0.4026], ["Si", 0.5515, 0.5826, 0.5444], ["Si", 0.4838, 0.0875, 0.5851], ["O", 0.1001, 0.3592, 0.4038], ["La", 0.952, 0.6894, 0.8113], ["O", 0.0127, 0.1007, 0.6725], ["O", 0.296, 0.6833, 0.4524], ["O", 0.5825, 0.772, 0.2136], ["O", 0.2497, 0.2971, 0.7237], ["O", 0.8172, 0.5735, 0.461], ["Si", 0.8896, 0.0566, 0.3091], ["Si", 0.1537, 0.0979, 0.3513], ["O", 0.9227, 0.2154, 0.3069], ["O", 0.4827, 0.5134, 0.803], ["O", 0.7946, 0.9576, 0.2643], ["O", 0.653, 0.0928, 0.459], ["Si", 0.0555, 0.0942, 0.5464], ["O", 0.4395, 0.9835, 0.5382], ["O", 0.87, 0.2458, 0.8307], ["O", 0.7917, 0.7182, 0.2398], ["La", 0.1836, 0.8345, 0.5567], ["O", 0.747, 0.6626, 0.7644], ["O", 0.8148, 0.8286, 0.6599], ["Si", 0.5839, 0.6186, 0.761], ["La", 0.896, 0.1701, 0.4401], ["O", 0.6015, 0.9209, 0.6811], ["O", 0.0166, 0.4086, 0.5792], ["O", 0.7635, 0.7366, 0.3929], ["La", 0.2621, 0.1417, 0.8273], ["La", 0.5205, 0.8413, 0.4912], ["O", 0.041, 0.2004, 0.5096], ["O", 0.0795, 0.0495, 0.4047], ["O", 0.2545, 0.0335, 0.3373], ["O", 0.866, 0.5119, 0.6162], ["O", 0.6394, 0.2483, 0.8077], ["O", 0.8048, 0.9932, 0.3624], ["O", 0.0597, 0.9609, 0.5234], ["O", 0.9165, 0.39, 0.4754], ["Si", 0.2363, 0.4053, 0.3675], ["Si", 0.0924, 0.1547, 0.7252], ["Si", 0.3632, 0.2956, 0.5854], ["O", 0.6593, 0.5338, 0.5622], ["La", 0.8229, 0.6368, 0.6794], ["La", 0.4208, 0.726, 0.3307], ["O", 0.55, 0.614, 0.4857], ["O", 0.5527, 0.7474, 0.7565], ["O", 0.1353, 0.4121, 0.8088], ["Si", 0.0053, 0.4957, 0.6251], ["O", 0.3518, 0.7924, 0.7193], ["O", 0.5951, 0.3058, 0.4558], ["O", 0.3036, 0.6951, 0.5522], ["O", 0.2078, 0.4974, 0.3253], ["O", 0.608, 0.7098, 0.3046], ["O", 0.0777, 0.4947, 0.8954], ["O", 0.1738, 0.6589, 0.8181], ["O", 0.4801, 0.1006, 0.3898], ["O", 0.4388, 0.9425, 0.3076], ["O", 0.3995, 0.1018, 0.761], ["Si", 0.367, 0.4216, 0.688], ["O", 0.0693, 0.9029, 0.6339], ["O", 0.6523, 0.1691, 0.5952], ["Si", 0.5196, 0.8648, 0.7336], ["O", 0.3091, 0.5253, 0.6751], ["H", 0.0092, 0.7158, 0.3073], ["H", 0.6069, 0.853, 0.1933], ["H", 0.8758, 0.6399, 0.2764], ["H", 0.8312, 0.7441, 0.207], ["H", 0.1074, 0.4728, 0.9265], ["H", 0.892, 0.455, 0.89], ["H", 0.2091, 0.8562, 0.8526], ["H", 0.5943, 0.6251, 0.9223]]}, "structure_after_r2scan": {"lattice_angstrom": [[11.0, 0.0, 0.0], [-5.5, 9.526, 0.0], [0.0, 0.0, 26.99]], "sites_fractional": [["Mo", 0.1488, 0.6071, 0.0571], ["S", 0.816, 0.274, 0.9987], ["S", 0.8142, 0.2731, 0.1147], ["Mo", 0.3154, 0.9399, 0.0567], ["S", 0.9823, 0.6071, 0.999], ["S", 0.9818, 0.6068, 0.1148], ["Mo", 0.1486, 0.1066, 0.0571], ["S", 0.8154, 0.7737, 0.9989], ["S", 0.8152, 0.7732, 0.1146], ["Mo", 0.3159, 0.4389, 0.0569], ["S", 0.982, 0.1067, 0.9992], ["S", 0.9817, 0.1061, 0.1151], ["Mo", 0.4815, 0.7728, 0.0567], ["S", 0.1486, 0.4384, 0.0005], ["S", 0.1489, 0.4397, 0.1149], ["Mo", 0.4818, 0.2732, 0.0566], ["S", 0.1487, 0.9405, 0.999], ["S", 0.149, 0.9398, 0.1148], ["Mo", 0.6484, 0.6063, 0.0567], ["S", 0.3148, 0.2723, 0.9989], ["S", 0.3158, 0.2729, 0.115], ["Mo", 0.8155, 0.9402, 0.0569], ["S", 0.4814, 0.6061, 0.999], ["S", 0.4814, 0.6054, 0.1143], ["Mo", 0.6486, 0.1073, 0.0563], ["S", 0.315, 0.7728, 0.9988], ["S", 0.3158, 0.7737, 0.1148], ["Mo", 0.8153, 0.4402, 0.0567], ["S", 0.4815, 0.1067, 0.9985], ["S", 0.4822, 0.1067, 0.1144], ["Mo", 0.9822, 0.7735, 0.0568], ["S", 0.6486, 0.4399, 0.9986], ["S", 0.6485, 0.44, 0.1146], ["Mo", 0.9809, 0.2721, 0.0573], ["S", 0.6487, 0.9397, 0.9987], ["S", 0.6485, 0.9413, 0.114], ["O", 0.0214, 0.0356, 0.3059], ["O", 0.1702, 0.9207, 0.8401], ["O", 0.9108, 0.4821, 0.7783], ["La", 0.7985, 0.1764, 0.6639], ["Si", 0.0283, 0.27, 0.8136], ["La", 0.9678, 0.8519, 0.4503], ["Si", 0.6141, 0.1997, 0.4186], ["O", 0.5623, 0.7372, 0.5699], ["O", 0.2674, 0.8348, 0.3741], ["La", 0.4152, 0.7656, 0.6261], ["O", 0.3851, 0.0132, 0.6297], ["O", 0.7613, 0.2807, 0.3856], ["O", 0.4747, 0.2482, 0.571], ["Si", 0.6812, 0.7726, 0.2583], ["O", 0.0827, 0.1809, 0.8415], ["Si", 0.9696, 0.9862, 0.6392], ["O", 0.787, 0.9321, 0.4549], ["O", 0.672, 0.2289, 0.7139], ["O", 0.9244, 0.6196, 0.3049], ["O", 0.2314, 0.2642, 0.343], ["La", 0.1453, 0.577, 0.7323], ["O", 0.3738, 0.5006, 0.3898], ["Si", 0.8223, 0.3678, 0.8203], ["Si", 0.5793, 0.1618, 0.7627], ["O", 0.0444, 0.7409, 0.7316], ["O", 0.9411, 0.0486, 0.5879], ["O", 0.0445, 0.6376, 0.4149], ["La", 0.7529, 0.4142, 0.5465], ["O", 0.5433, 0.5455, 0.7089], ["O", 0.987, 0.4199, 0.6747], ["Si", 0.7246, 0.8664, 0.3991], ["O", 0.3998, 0.4532, 0.5536], ["O", 0.4012, 0.3583, 0.6429], ["La", 0.5851, 0.5156, 0.4171], ["O", 0.1501, 0.6731, 0.6375], ["O", 0.214, 0.1963, 0.5767], ["Si", 0.3672, 0.9887, 0.3443], ["O", 0.3621, 0.6015, 0.8693], ["O", 0.6152, 0.6342, 0.885], ["Si", 0.2092, 0.5712, 0.8506], ["La", 0.9513, 0.4059, 0.3336], ["Si", 0.9432, 0.5585, 0.4635], ["O", 0.3874, 0.3677, 0.8773], ["O", 0.2049, 0.8746, 0.4651], ["La", 0.2453, 0.9557, 0.7035], ["Si", 0.2102, 0.7642, 0.4281], ["Si", 0.46, 0.5276, 0.8612], ["O", 0.1389, 0.0718, 0.7493], ["O", 0.0049, 0.2279, 0.7537], ["O", 0.8397, 0.4692, 0.8689], ["O", 0.5749, 0.0114, 0.7738], ["O", 0.0199, 0.6424, 0.5144], ["La", 0.1696, 0.4927, 0.5134], ["O", 0.5604, 0.8161, 0.4015], ["Si", 0.5575, 0.6025, 0.5437], ["Si", 0.4946, 0.1091, 0.5862], ["O", 0.0832, 0.3501, 0.3985], ["La", 0.9647, 0.7085, 0.8119], ["O", 0.0377, 0.1366, 0.6713], ["O", 0.2931, 0.6887, 0.4476], ["O", 0.5802, 0.7551, 0.2107], ["O", 0.267, 0.3339, 0.7247], ["O", 0.808, 0.5762, 0.4596], ["Si", 0.8822, 0.052, 0.3065], ["Si", 0.1505, 0.0936, 0.3459], ["O", 0.9127, 0.2083, 0.298], ["O", 0.492, 0.5295, 0.8017], ["O", 0.7787, 0.9417, 0.2651], ["O", 0.6419, 0.098, 0.4561], ["Si", 0.0663, 0.1124, 0.5455], ["O", 0.4484, 0.9961, 0.5418], ["O", 0.8877, 0.2668, 0.8335], ["O", 0.7794, 0.7018, 0.2437], ["La", 0.1886, 0.851, 0.5554], ["O", 0.7594, 0.6849, 0.7656], ["O", 0.826, 0.87, 0.6639], ["Si", 0.596, 0.6403, 0.7609], ["La", 0.8873, 0.179, 0.4419], ["O", 0.6078, 0.9426, 0.6814], ["O", 0.0101, 0.4295, 0.578], ["O", 0.7668, 0.747, 0.3915], ["La", 0.2843, 0.1706, 0.8268], ["La", 0.5173, 0.8502, 0.4889], ["O", 0.0506, 0.2187, 0.5089], ["O", 0.0845, 0.0364, 0.3998], ["O", 0.2572, 0.0398, 0.3276], ["O", 0.8743, 0.5381, 0.6204], ["O", 0.6557, 0.2682, 0.8101], ["O", 0.8073, 0.003, 0.362], ["O", 0.0634, 0.9752, 0.5231], ["O", 0.9195, 0.4041, 0.4752], ["Si", 0.2241, 0.399, 0.3645], ["Si", 0.1126, 0.1886, 0.7249], ["Si", 0.3741, 0.3147, 0.585], ["O", 0.6708, 0.5624, 0.5629], ["La", 0.84, 0.6766, 0.6795], ["La", 0.4088, 0.7211, 0.3337], ["O", 0.5522, 0.6279, 0.4848], ["O", 0.5629, 0.768, 0.7576], ["O", 0.1524, 0.4382, 0.8108], ["Si", 0.0127, 0.5186, 0.6259], ["O", 0.3603, 0.8119, 0.7202], ["O", 0.5854, 0.3125, 0.4471], ["O", 0.3022, 0.7071, 0.549], ["O", 0.1996, 0.4942, 0.3224], ["O", 0.5899, 0.6944, 0.3054], ["O", 0.1031, 0.5249, 0.8984], ["O", 0.1904, 0.6848, 0.8199], ["O", 0.4794, 0.104, 0.3823], ["O", 0.4318, 0.9337, 0.3033], ["O", 0.4183, 0.1292, 0.761], ["Si", 0.3828, 0.45, 0.6862], ["O", 0.0713, 0.9186, 0.6368], ["O", 0.6631, 0.1898, 0.5967], ["Si", 0.5285, 0.8846, 0.7341], ["O", 0.3254, 0.5528, 0.6711], ["H", 0.9909, 0.7084, 0.3197], ["H", 0.5905, 0.8427, 0.1993], ["H", 0.8656, 0.6427, 0.2836], ["H", 0.8279, 0.734, 0.2124], ["H", 0.1167, 0.4707, 0.9241], ["H", 0.9143, 0.478, 0.8909], ["H", 0.2284, 0.8776, 0.8428], ["H", 0.6171, 0.6747, 0.9167]]}, "definitions": "The barrier for holes is the channel's valence edge less the insulator's, and that for electrons is the insulator's conduction edge less the channel's. By our own rule, the glass's valence edge passes over one filled level for every 20 anions, which in oxides usually puts it 0.2 to 0.7 eV under the highest, and with nitrogen can put it further. Its conduction edge passes over up to as many empty levels that are spread over fewer than ten atoms.", "run_times": ["r²SCAN and HSE06 on the channel in our DFT code, 2 runs (3 to 12 atoms): 8 to 30 s each on 16 vCPUs (AMD EPYC, Intel Xeon).", "melt, quench and vibrations of the glass with PET-MAD, 6 runs (112 atoms): 1,949 to 2,708 s each on 4 vCPUs (AMD EPYC).", "r²SCAN relaxation of the glass in our DFT code, 6 runs (112 atoms): 209 to 543 s each on 16 vCPUs (AMD EPYC).", "levels of the glass in our DFT code, once with HSE06 and twice with dielectric-dependent PBE0, 6 runs (112 atoms): 307 to 638 s each on 16 vCPUs (AMD EPYC).", "melt and quench of the film with PET-MAD, 16 runs (124 atoms): 899 to 2,274 s each on 4 vCPUs (AMD EPYC, Intel Xeon).", "relaxation of the sheet on the film with PET-MAD and D3, 16 runs (160 atoms): 466 to 1,308 s each on 4 vCPUs (AMD EPYC).", "r²SCAN+rVV10 relaxation of the stack in our DFT code, 16 runs (160 atoms): 60 to 204 s each on 16 vCPUs (AMD EPYC, Intel Xeon)."]}